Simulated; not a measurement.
{"fragment": "MoOBr3", "formula": "MoOBr3", "face": "β-Mo₂N(001)", "about": "Part of a network of reactions for the thermal atomic layer deposition of Mo2N on itself. The slab was cut from the crystal at rev-vdW-DF2's lattice (a = 4.244, c = 7.987 Å), and is 10.3 Å thick, with its lowest 67% of atoms held and Mo and N outermost. In rev-vdW-DF2 it had the lowest surface energy of 12 endings with the film's own formula, of 8 low-index faces that aren't polar, each in its smallest cell. In rev-vdW-DF2's tests of this slab with Cl, CO and an adatom, a finer k-mesh than the energies' moved an energy of adsorption by up to 0.03 eV (1.3%), a wider cell (where the site was the same) by 0.01 eV (0.4%), and more held layers by 0.01 eV (0.6%), where the percentages are of those energies' mean size. In rev-vdW-DF2 3.5% of the bulk crystal's phonon modes are imaginary, down to 125i cm⁻¹, so it may distort, though this slab didn't. By that functional's static energies this ending would take up more N wherever the film is stable, so a lone fragment here binds to a face that would probably be partly covered. Vibrations are taken on a rigid slab, so by the reduced mass the stretch of a bond to one of its N, other than H's, can be a quarter or more too low. The film is taken to be this form of the crystal, though it may grow in another, or be amorphous.", "method": "Plane-wave PAW DFT. rev-vdW-DF2 made the structures and vibrations, from starts that learned potentials proposed, and r²SCAN+rVV10, optB88-vdW and RPBE are single points on those structures. optB88-vdW is close kin to rev-vdW-DF2, so their agreement shows little, and RPBE has no dispersion, so it binds large fragments too weakly. A star marks what is adsorbed. Each fragment is alone in its cell on a clean face, where a film that grows is crowded and rough. Energies are electronic, with no zero-point energy unless they say so. The slab is Mo72N36, with its lowest 72 atoms held, in a cell of 1.08 nm² by 25 Å, with a dipole correction. Its k-mesh is 2×2 shifted for structures and 3×3 shifted for energies, which are extrapolated from a Gaussian smearing of 0.2 eV. Each energy had a search for lower electronic states. rev-vdW-DF2's also tested for a magnet, and the other methods have spin only where it found one. Free molecules and solids were relaxed in rev-vdW-DF2 too, in cells and meshes of their own, and each method has one cutoff for them and the slab. Atoms count as bonded within 1.22 times the sum of their covalent radii plus 0.1 Å, and hollows of different stacking aren't told apart. Wavenumbers are with the slab held still, so by the reduced mass the stretch of a bond to one of its atoms is too low, by up to about half where that atom is much the lighter.", "search": "The learned potential PET-MAD relaxed 112 starts, which were made by docking it at random sites. It then tried 96 changes to the lowest. Another learned potential relaxed 144 more starts. DFT relaxed 2 of the proposed structures.", "known_errors": ["Against 9 binding energies of H, O and small molecules on Ru, Rh and Ir, derived from measurements, the mean absolute error was 0.33 eV (29% of the mean size) in rev-vdW-DF2, 0.49 (43%) in r²SCAN+rVV10, 0.33 (29%) in optB88-vdW and 0.29 (25%) in RPBE. In rev-vdW-DF2, all of them were too strong. RPBE's error is mostly that of NH₃ and two alkanes, which it binds too weakly or not at all. In rev-vdW-DF2, 7 differences between them of over 0.2 eV (0.61 on average) were 25% off, and 100% had the right sign. So rev-vdW-DF2 missed our pass mark (0.2 eV and 25%, with differences under 50% off and 85% right in sign). Trends between faces are barely tested. No measured case had a halogen, a precursor or a large ligand, or was on Mo or a compound.", "In all 26 whole reactions that were checked against tabulated enthalpies (of metal halides, carbonyls and RuO₄), all four methods put the way from the gaseous precursor to the film too far uphill, by a mean 1.6 to 1.9 eV a molecule (47% to 57% of the mean size). Their spread doesn't show this error, and how it's shared among the steps is unknown.", "A random 75 early fragments were searched again, about three times as hard and from another seed. In rev-vdW-DF2 that found a state over 0.1 eV lower (3% of a mean formation energy) in 6 of them, by at most 0.8 eV. The larger ones among them had had about 50 to 65 starts on PET-MAD, where later ones have 112."], "first_starts_that_became_something_else_on_PET-MAD": {"MoOBr2* + Br*": 26, "MoOBr* + 2 Br*": 10}, "adsorption_energy_eV": {"reaction": "MoOBr3(g) → MoOBr3*", "unpaired_electrons_in_the_gas": 1, "rev-vdW-DF2": -5.67, "r²SCAN+rVV10": -6.1, "optB88-vdW": -5.65, "RPBE": -3.6, "range": "2.50 eV, 48% of their mean size (0.45 eV without RPBE)", "signs": "agree"}, "formation_energy_eV": {"reaction": "Mo(solid) + 3 HBr(g) + H2O(g) → MoOBr3* + 2.5 H2(g)", "rev-vdW-DF2": -6.35, "r²SCAN+rVV10": -6.87, "optB88-vdW": -6.68, "RPBE": -4.51, "range": "2.36 eV, 39% of their mean size (0.52 eV without RPBE)", "signs": "agree"}, "desorption": {"about": "Whole, by detailed balance with an ideal gas, assuming that every collision sticks with no barrier, on 15 sites a nm². It may react sooner. The adsorbate's atoms vibrate harmonically on a rigid slab, with imaginary modes and those under 50 cm⁻¹ raised to that, which understates the entropy of what is loosely bound.", "°C": [200, 300, 400], "rev-vdW-DF2_zero_point_change_on_adsorbing_eV": 0.03, "free_energy_of_adsorption_at_10_Pa_eV": {"rev-vdW-DF2": [-4.09, -3.77, -3.45], "r²SCAN+rVV10": [-4.52, -4.2, -3.89], "optB88-vdW": [-4.06, -3.75, -3.43], "RPBE": [-2.01, -1.7, -1.38]}, "log10_rate_constant_per_s": {"rev-vdW-DF2": [-39.9, -29.5, -22.3], "r²SCAN+rVV10": [-44.5, -33.4, -25.6], "optB88-vdW": [-39.7, -29.4, -22.1], "RPBE": [-17.8, -11.3, -6.8], "range": [26.7, 22.1, 18.8], "range_without_RPBE": [4.8, 4.0, 3.5]}}, "in_rev-vdW-DF2": {"bonded": "Mo to 4 Mo; Br to 1 Mo (×3); O to 1 Mo", "bonds_to_the_slab_Å": {"Mo1–Mo(s)": [2.78, 2.85, 2.85, 2.98], "Br2–Mo(s)": [2.62], "Br3–Mo(s)": [2.62], "Br4–Mo(s)": [2.62], "O5–Mo(s)": [2.0]}, "own_bonds_Å": {"Mo1–Br2": 2.61, "Mo1–Br3": 2.66, "Mo1–Br4": 2.61, "Mo1–O5": 1.82}, "bader_charge_e": -1.27, "bader_charges_e": {"Mo1": 1.11, "Br2": -0.48, "Br3": -0.51, "Br4": -0.48, "O5": -0.91}, "work_function_eV": {"clean": 4.15, "with_it": 4.49}, "d_band_centre_of_the_bonded_atoms_when_clean_eV": -0.3, "largest_move_of_a_slab_atom_Å": 0.13, "wavenumbers_cm-1": "51 62 63 100 101 107 131 134 152 162 204 207 273 412 686", "poses_and_their_eV_above_it_on_the_structures_mesh": [["Mo to 4 Mo; Br to 1 Mo (×3); O to 1 Mo", 0.0], ["Mo to 4 Mo; Br to 1 Mo (×3); O to 1 Mo", 0.16]], "structure_Å": "Mo1 0.00 0.00 1.75; Br2 -1.73 1.86 2.36; Br3 1.84 1.82 2.35; Br4 1.85 -1.74 2.36; O5 -1.30 -1.28 1.77; Mo(s) 1.57 1.56 -0.24; Mo(s) -1.39 -1.37 -0.23; Mo(s) 1.54 -1.37 -0.22; Mo(s) -1.36 1.56 -0.22"}, "run_times": ["a search for a fragment's poses with the learned potential PET-MAD (113 atoms): 702 s on 16 vCPUs (AMD EPYC).", "relaxations with a learned potential, and not DFT (113 atoms): 24 s on one shared H100.", "rev-vdW-DF2 relaxation of a slab, 3 runs (108 to 113 atoms): 56 to 213 s each on 16 vCPUs (AMD EPYC).", "rev-vdW-DF2 single point on a slab, with a search for lower electronic states, 3 runs (108 to 113 atoms): 35 to 527 s each on 16 vCPUs (AMD EPYC, Intel Xeon).", "r²SCAN+rVV10 single point on a slab, with a search for lower electronic states, 2 runs (108 to 113 atoms): 233 to 332 s each on 16 vCPUs (AMD EPYC, Intel Xeon).", "optB88-vdW single point on a slab, with a search for lower electronic states, 2 runs (108 to 113 atoms): 118 to 247 s each on 16 vCPUs (AMD EPYC, Intel Xeon).", "RPBE single point on a slab, with a search for lower electronic states, 2 runs (108 to 113 atoms): 180 to 241 s each on 16 vCPUs (Intel Xeon).", "rev-vdW-DF2 force constants of an adsorbate by finite differences in the DFT code (113 atoms): 964 s on 16 vCPUs (AMD EPYC)."]}